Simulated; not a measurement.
{"formula": "AgV4Te8", "space_group": "R-3m", "property": "magnetic ground state among collinear orders", "method": {"name": "r²SCAN+rVV10", "program": "dft", "known_error": "On metals of V to Ni other than oxides and halides in our tests, it told rightly whether a magnet has a net moment or is an antiferromagnet in 82 of 96, made strong magnets' net moments 14% too large on average, and gave moments to 13 of 22 that have no magnetic order. Its competing phases and elements may have used any of our builds. Put on one zero, their energies agreed within 0.13 meV per atom in nine of ten, but about one magnetic run in fifty ended in another state."}, "notes": ["The moments are spins alone, and a site's is that within a sphere whose radius is about 0.4 of its atom's shortest bond.", "A label such as V1 counts that element's sites, in the structure's order.", "The values with spin–orbit coupling rest on a further run, with no atom moved and the spins started along c. All the others leave it out.", "Plain r²SCAN's moments in the antiferromagnetic metals that we tested were about right where the measured ones are large, but 1 to 2 μB too high where those are about 2 μB or less. Plain r²SCAN also gives moments, small or large, to many metals that have no magnetic order."], "caution": "Some of these results are doubtful; see the notes after them.", "values": {"magnetic_order": "antiferromagnetic", "kind_of_order_is_decided_in_this_method": true, "net_moment_μB_per_formula_unit": 0.0, "site_moments_μB": {"V1": [1.73, -1.73], "V2": [1.65, -1.65], "Te1": [0.14, -0.14], "Te2": [0.04, -0.04]}, "with_spin_orbit": {"sizes_of_spin_moments_μB": {"V": 1.68}}, "without_it_on_the_same_k_points": {"sizes_of_spin_moments_μB": {"V": 1.66}}, "list_of_orders": [{"order": "the ground state's order (spins opposed in all of the V1–V2 pairs at 3.73 Å and none at 7.56 Å)", "energy_meV_per_magnetic_atom": -16.6}, {"order": "spins opposed in all of the V1–V2 pairs at 3.73 Å and all at 7.56 Å", "energy_meV_per_magnetic_atom": -11.1}, {"order": "spins opposed in none of the V1–V2 pairs at 3.73 Å and all at 7.56 Å", "energy_meV_per_magnetic_atom": -0.1}, {"order": "parallel spins", "energy_meV_per_magnetic_atom": 0}]}, "structure": {"cell": {"a": 7.365, "c": 22.071}, "sites": [["Ag", "3a", 0, 0, 0], ["V", "3b", 0, 0, 0.5], ["V", "9d", 0.5, 0, 0.5], ["Te", "6c", 0, 0, 0.2443], ["Te", "18h", 0.1681, 0.8319, 0.0893]], "relaxed_in": "r²SCAN+rVV10", "starting_structure": "a calculated one from the Alexandria database"}, "ground_state": {"method": "r²SCAN+rVV10", "program": "dft", "energy_above_hull_meV_per_atom": 123}, "notes_on_the_results": {"notes": ["By their coarse meshes of k-points, the list's energies can be several meV off.", "Another structure of this formula, one from Alexandria in space group F-43m, lies 53 meV per atom below the crystal.", "Spins are opposed in all of the V1–V2 pairs at 3.68 Å and in none of the V2–V2 pairs at 3.68 Å.", "This is the lowest state found from nine collinear starts. The list's distances and energies, per V, are from rougher runs with fewer k-points, on the structure relaxed from parallel spins. With the two compared states relaxed and with the full k-points, this state lies 22 meV per V below parallel spins. The list leaves out further states, from +2.1 up."]}}